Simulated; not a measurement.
{"formula": "Ba3Sr4O7", "space_group": "Immm", "property": "point defect", "of": {"defect": "La on Sr's site", "site": ["Sr", "4i", 0, 0, 0.4282]}, "method": {"name": "HSE06 supercell at one k-point, with the atoms held where r²SCAN left them after a search in PBEsol, and corrected for its size", "program": "VASP 6.6.1, with our DFT code for the band gap and the permittivities, and pydefect 0.10.1 for the correction", "known_error": "Twenty donors' levels were 0.13 eV from measured ones on average, but the eight deeper than 0.1 eV were 0.3 off and the worst 1.2."}, "notes": ["Charges from +1 to −1 were calculated, in a supercell of 84 atoms whose images lie 11.3 Å apart. There, at one mean-value k-point, away from Γ, VASP relaxed eleven defect structures with PBEsol, and then, with r²SCAN, the best at each charge that the defect held. A relaxation stops, often at its first step in the second functional, once it is predicted to gain under 4 meV more in the first or 8 meV in the second, and that gain is counted. One that runs out of steps may have up to 50 meV left. The size correction (after Kumagai and Oba) uses a static permittivity of 28 to 43 by axis. Of two sites it is on the one that is lowest at a charge of +1, by 0.03 eV in PBEsol. Its other charges were started only there, and on another site its levels may differ.", "Only the nearest neighbours are listed, so longer bonds may be left out.", "The remaining notes are on the crystal's structure and ground state.", "The gap in r²SCAN is typically 20 to 30% too narrow, by our tests."], "caution": "Some of these results are doubtful; see the notes after them.", "structure": {"cell": {"a": 3.763, "b": 5.336, "c": 26.466}, "sites": [["Ba", "2a", 0, 0, 0], ["Ba", "4i", 0, 0, 0.1451], ["Sr", "4i", 0, 0, 0.2852], ["Sr", "4i", 0, 0, 0.4282], ["O", "2d", 0.5, 0, 0.5], ["O", "4j", 0.5, 0, 0.0735], ["O", "4j", 0.5, 0, 0.2221], ["O", "4j", 0.5, 0, 0.3597]], "relaxed_in": "r²SCAN", "starting_structure": "a calculated one from the Materials Project"}, "values": {"host_band_gap_eV": 3.86, "stable_charges": [1, 0], "transition_levels": [{"charges": "+1/0", "above_valence_band_eV": 3.86, "below_conduction_band_eV": 0.0, "kind": "shallow donor"}]}, "ground_state": {"method": "r²SCAN", "program": "our DFT code", "energy_above_hull_meV_per_atom": 36, "magnetic_order": "none"}, "notes_on_the_results": {"notes": ["VASP then ran HSE06 on two of the defect's structures and on the perfect cell, with the atoms held. Those are the states that were stable in r²SCAN or might become so, with any other spin that lay lowest in PBEsol but that neither of the two could hold, and the hybrid hasn't tested any other charge. The valence-band top is the perfect cell's highest level, moved by r²SCAN's step from its k-point to the true top, and the gap of 3.9 eV is HSE06's by our DFT code.", "As the Fermi level rises through the gap, the defect's charge goes from +1 to 0. (+1/0) is shallow: no deeper state of its electron was found, and a hydrogen-like model with a calculated band mass of 0.5 free-electron masses binds it by under 0.01 eV. No negative state was found to be stable in the gap.", "Counting from the valence-band top, the study from r²SCAN's energies, in the same gap, has (+1/0) shallow, under 0.01 eV from the conduction-band bottom by a hydrogen-like model.", "At a charge of +1, it has 6 O at 2.46 to 2.53 Å, where Sr had 6 O at 2.61 to 2.67 Å.", "In HSE06 some of the charge is in a band at a charge of 0, so that state is left out.", "Where La has a partly filled d or f shell, its levels are less sure, since its structures and spins come from semilocal functionals, and a hybrid too can misplace such a shell. At a charge of −1 the extra electrons spread widely from each of the search's usual starting structures that settled in PBEsol, whose conduction band lies too low. So four distorted starting structures were relaxed again at a k-point where that band lies 0.54 eV higher. None gave a settled structure with those electrons localised in the gap. A DX centre isn't ruled out.", "These further numbers aren't settled. A state at a charge of 0 isn't counted, since some of the charge is in a band. If it is counted, then by HSE06's own states, at +1 and 0, (+1/0) lies 0.07 eV below the conduction-band bottom. The energy of so spread an electron depends on the cell. At its one k-point, the perfect crystal's lowest empty level lies 0.10 eV above the conduction-band bottom, and the electron gains up to 0.08 eV by exchange with itself.", "A shallow level's depth isn't the hybrid's own, since the model takes its mass and permittivity from the study in r²SCAN. HSE06 often makes so wide a gap too narrow, by a few tenths of an eV or, in the widest, by over 2 eV, so levels may lie further from one edge or both than is given, and one just inside the true gap may be missed."]}, "run_times": {"this_property": ["Our DFT code, r²SCAN single point (14 atoms, 48 k-points): 7 s on 4 vCPUs (Intel Xeon 6975P-C).", "Our DFT code, HSE06 single point with band energies (14 atoms, 49 k-points, bands at 3 k-points): 86 s on 16 vCPUs (AMD EPYC).", "Our DFT code, r²SCAN single point with band energies (14 atoms, 120 k-points, bands at 4 k-points): 12 s on 4 vCPUs (Intel Xeon 6975P-C).", "Our DFT code, r²SCAN DFPT Γ-point phonons, permittivity and Born charges with their ground state (14 atoms, 49 k-points, further k-points of its own for the field's response): 91 s on 4 vCPUs (Intel Xeon 6975P-C).", "pydefect, finite-size charge corrections, 11 runs: 2 to 4 s each on 4 vCPUs, summing to 29 s.", "Its runs, timed or not, include those on the perfect crystal, and the semilocal search for the defect's structures."]}}